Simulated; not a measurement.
{"material": "amorphous B₄₆N₄₆H₈ at 2.595 g/cm³", "nominal_atomic_percent": {"B": 46.0, "H": 8.0, "N": 46.0}, "how_its_cells_were_made": "Learned potentials (NEPs) cooled 6 melts of about 105 atoms (starting temperature 4000 K) at 8.8 to 140 K/ps, at the stated density. Of several coolings of each, the amorphous one of lowest energy was annealed by the learned potential PET-MAD. The amorphous ones were 6 from NEP89. VASP, in r²SCAN+rVV10 without spin, then relaxed each glass's atoms at 0 K. Springs hindered gas molecules from forming while it was hot. The density is an input. So fast a quench leaves far more dangling bonds than a real film has, and the composition may really crystallise or unmix.", "cell": "Number 5 of 6. One cell's values scatter about the glass's.", "atoms_in_the_cell": {"B": 49, "H": 8, "N": 49}, "structure": {"method": "A learned potential's quench, last relaxed in r²SCAN+rVV10 by our DFT code.", "cubic_cell_side_angstrom": 9.218, "positions_angstrom": {"B": [[4.85, 5.68, 5.81], [4.48, 8.77, 3.14], [0.9, 8.62, 5.77], [4.05, 1.45, 0.18], [8.38, 8.29, 5.69], [7.1, 3.92, 0.54], [5.6, 8.55, 0.76], [3.87, 6.56, 0.53], [6.95, 6.31, 0.07], [2.22, 4.61, 5.74], [8.42, 1.84, 9.22], [6.16, 1.74, 0.89], [4.67, 2.53, 2.52], [4.7, 1.33, 5.12], [6.35, 2.99, 7.81], [8.45, 5.51, 1.66], [0.7, 1.29, 5.3], [7.66, 6.68, 3.68], [1.78, 4.04, 3.27], [6.23, 4.62, 3.42], [5.5, 7.33, 7.61], [0.32, 0.61, 1.74], [0.34, 7.43, 2.49], [0.86, 6.45, 6.73], [4.95, 4.61, 8.72], [8.67, 3.01, 2.27], [6.29, 3.34, 5.56], [8.07, 9.02, 3.69], [4.03, 3.41, 6.75], [8.47, 2.94, 6.65], [2.34, 9.09, 3.88], [2.66, 3.43, 1.06], [4.36, 8.07, 5.63], [3.65, 8.72, 8.24], [2.53, 1.37, 7.11], [0.41, 8.61, 9.16], [2.47, 4.89, 8.28], [2.47, 6.81, 5.09], [8.61, 3.23, 4.15], [0.47, 6.94, 0.09], [7.21, 2.3, 3.22], [2.46, 8.3, 1.36], [3.91, 4.97, 2.33], [9.03, 0.84, 7.34], [1.27, 2.83, 8.18], [4.19, 3.7, 4.32], [2.86, 2.28, 4.7], [7.02, 1.08, 5.35], [5.47, 6.82, 2.5]], "H": [[7.01, 0.07, 7.06], [6.61, 5.61, 6.93], [1.89, 0.84, 0.31], [1.95, 2.56, 7.21], [2.12, 6.88, 8.12], [7.71, 8.91, 8.62], [1.81, 6.16, 1.8], [1.4, 1.75, 3.38]], "N": [[1.39, 6.15, 8.15], [1.19, 0.66, 6.62], [3.4, 7.91, 0.21], [9.14, 2.34, 7.91], [5.58, 8.26, 2.2], [1.93, 8.13, 4.82], [5.33, 0.72, 0.31], [7.68, 7.84, 4.5], [0.06, 7.6, 6.6], [3.92, 6.66, 5.23], [5.84, 6.23, 6.71], [6.08, 2.15, 2.22], [9.03, 1.88, 1.35], [0.45, 3.61, 3.24], [3.44, 1.96, 6.08], [9.06, 2.52, 5.41], [4.85, 4.16, 3.03], [9.1, 8.82, 2.66], [3.16, 0.9, 8.35], [7.77, 0.31, 6.42], [3.77, 5.41, 8.89], [4.91, 4.15, 5.57], [1.42, 7.09, 1.54], [1.83, 3.67, 9.12], [2.59, 3.84, 4.52], [1.4, 0.1, 0.82], [5.92, 1.87, 5.77], [7.0, 2.53, 9.13], [1.49, 5.83, 5.58], [6.27, 5.0, 0.07], [7.05, 3.64, 4.2], [4.17, 2.2, 3.95], [8.35, 6.31, 0.45], [2.82, 4.3, 6.94], [7.21, 3.56, 6.79], [6.38, 6.03, 3.32], [3.13, 8.8, 2.68], [8.78, 6.3, 2.88], [3.69, 2.42, 1.25], [8.55, 0.27, 8.71], [1.78, 1.28, 4.21], [7.39, 1.01, 4.0], [6.14, 7.51, 8.93], [2.56, 4.46, 2.13], [4.94, 3.37, 7.96], [4.45, 8.21, 7.13], [8.02, 4.16, 1.56], [4.34, 6.22, 1.86], [4.63, 9.06, 4.66]]}}, "density": {"method": "It's an input.", "g_per_cm3": 2.6}, "pressure": {"method": "The static pressure at that density, in r²SCAN+rVV10 by our DFT code.", "known_error": "It was within 1.5 GPa of VASP's in 19 films. It depends on the quench, and isn't a prediction of a deposited film's stress.", "gpa": 2.5}, "thermal_conductivity": {"method": "Calculated by the harmonic theory of Allen and Feldman, in r²SCAN+rVV10 without spin, by our plane-wave PAW DFT code. That relaxed the cell's atoms again at its volume, to 0.003 eV/Å, and found its force constants by perturbation theory, at 500 eV and the k-point (¼, ¼, ¼). They were interpolated to 4×4×4 wavevectors, with the long-ranged forces of the Born charges. A mode's diffusivity sums its couplings to the others by the heat flux, and we gave that sum's delta function a Gaussian's standard deviation of 2.4 meV, which is four spacings of the lower half of the modes. The modes have Bose–Einstein statistics, and the structure is frozen at every temperature. Anharmonicity, the long free paths of sound waves, any electrons' heat and a film's interfaces are left out.", "known_error": "It failed its check, and can read far too low. For 17 films of silicon nitride, silicon and carbon at room temperature, it gave a median 0.7 of the measured value, and 0.4 to 1.0 for eight in ten. It told them apart no better than one constant does. Hydrogenated silicon came out at a third of the measured value, and a bulk diamond-like carbon at under a tenth. Three carbon films read 0.8 to 1.5 at room temperature, and 0.4 to 0.9 at 100 K.", "cautions": ["Some of these results are doubtful; see the notes after them."], "at_300_k_w_per_m_k": 1.66, "along_x_y_and_z_at_300_k_w_per_m_k": [1.52, 1.77, 1.69], "by_temperature_w_per_m_k": {"100 K": 0.426, "150 K": 0.761, "200 K": 1.1, "250 K": 1.4, "300 K": 1.66, "400 K": 2.07, "500 K": 2.34, "600 K": 2.53}, "notes_on_the_results": {"cautions": ["In this cell, halving or doubling the Gaussian changes the value at 100 K by 28%."]}}, "dielectric_response": {"method": "Perturbation theory in r²SCAN+rVV10 by our DFT code, on a shifted 2×2×2 mesh, with the ions' part from the harmonic modes at Γ. One soft mode can dominate that part in a cell.", "known_error": "These weren't checked against measurements, and defect levels in a quenched cell's gap can inflate them. In 16 cells the electronic constant was a median 7% above that of a method in VASP, and the static one 11%.", "electronic_dielectric_constant": 4.56, "static_dielectric_constant": 7.54, "mean_born_charges_e": {"B": 2.06, "H": 0.37, "N": -2.12}}, "run_times": ["r²SCAN+rVV10 relaxation, perturbation theory with a field and Allen–Feldman sums in our DFT code (106 atoms): 743 s on 16 vCPUs (AMD EPYC)."]}